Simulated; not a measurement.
{"formula": "NbS2", "space_group": "P6_3/mmc", "property": "relaxed structure and formation energy", "method": {"name": "r²SCAN+rVV10", "program": "dft", "known_error": "On layered crystals in our tests, it missed measured formation enthalpies by 0.08 eV per atom and volumes by 1.9% on average. Its competing phases and elements may have used any of our builds. Put on one zero, their energies agreed within 0.13 meV per atom in nine of ten, but about one magnetic run in fifty ended in another state."}, "notes": ["A learned potential took the relaxation's first steps, and DFT finished it. No distortion of lower symmetry was looked for, except any that an order of spins or orbitals brings, so the crystal may be unstable against one.", "The hull is built from a list of measured and predicted phases of these elements, in the same method. Most of those were relaxed by a learned potential and then loosely by DFT, which in a few left the potential's cell as it was.", "In our tests the cohesive energies of 22 transition metals missed by 0.4 eV per atom on average, and a compound carries its elements' errors in proportion.", "The states at the Fermi level are averaged over about 0.1 eV.", "A crystal with this formula and space group has been made, but this one began from another, predicted structure, and needn't have the same arrangement of atoms.", "The formation energy is relative to bcc Nb and orthorhombic S₈."], "caution": "Some of these results are doubtful; see the notes after them.", "values": {"formation_energy_eV_per_atom": -1.153, "energy_above_hull_meV_per_atom": 72, "cohesive_energy_eV_per_atom": 5.46, "band_gap_eV": 0.0, "states_at_fermi_level_per_eV_per_atom": 0.63, "unenhanced_sommerfeld_coefficient_mJ_per_K2_per_mol_of_atoms": 1.49, "density_g_per_cm3": 4.09, "volume_Å3_per_atom": 21.27, "magnetic_order": "none", "dimensions_of_bonding": 2, "is_polar": false, "nearest_neighbours_Å": {"Nb–S": 2.48}, "neighbours": {"Nb": "6 S at 2.48 Å [NbS₆ octahedron, angles 86 to 94°]", "S": "3 Nb at 2.48 Å"}, "shortest_distances_of_other_pairs_Å": {"Nb–Nb": 3.37}, "lowest_mixture_of_other_formulas": [{"formula": "Nb25S48", "space_group": "Cm", "share_of_atoms": 0.901, "formation_energy_eV_per_atom": -1.252, "structure_is_from": "the Materials Project"}, {"formula": "NbS3", "space_group": "P2_1/m", "share_of_atoms": 0.099, "formation_energy_eV_per_atom": -0.973, "structure_is_from": "the Materials Project"}], "energy_above_that_mixture_meV_per_atom": 71}, "measured": ["Measured: Sommerfeld coefficient 6 mJ/(K²·mol of atoms) (2H, approximate value).", "Measured: Sommerfeld coefficient 6.13 mJ/(K² mol of atoms) (below 10 K, from the heat capacity, on a polycrystal).", "Measured: band gap 0 eV (2H, a metal, no gap).", "Measured on NbS2 (phase not stated): cohesive energy 5.68 eV per atom.", "Measured: density 4.41 g/cm³ (hexagonal).", "Measured on NbS2 (phase not stated): formation enthalpy -356 kJ/mol, or -1.23 eV/atom (298.15 K).", "Measured on NbS2 (phase not stated): formation enthalpy -356 kJ/mol (298.15 K)."], "structure": {"cell": {"a": 3.374, "c": 12.941}, "sites": [["Nb", "2a", 0, 0, 0], ["S", "4f", "1/3", "2/3", 0.118]], "relaxed_in": "r²SCAN+rVV10", "before_relaxation": {"source": "a calculated one from the Alexandria database", "space_group": "P6_3/mmc", "cell": {"a": 3.387, "c": 13.953}, "sites": [["Nb", "2a", 0, 0, 0], ["S", "4f", "1/3", "2/3", 0.1109]]}}, "notes_on_the_results": {"notes": ["In a separate calculation of its elastic constants at 0 K, a strain lowered the structure's energy, so it came out mechanically unstable. These values are for it undistorted.", "Through its 6 S, Nb shares edges with 6 Nb.", "The strongest bonds, judged by their lengths, form layers, and the shortest contact between those is S–S at 3.42 Å.", "The crystal lies 72 meV per atom above another structure of this formula, one from the Materials Project in space group P6_3/mmc too but with its atoms arranged differently. That structure has a formation energy of −1.225 eV per atom and 19.4 Å³ per atom, and is listed with 6 atoms in its primitive cell. On its own mesh of k-points, that structure's gap is zero in r²SCAN+rVV10 (a full calculation may find another magnetic order, and a gap that differs by about 1 eV).", "No lower state came from starting with parallel or opposed spins. The first, coarse run had moments, which died in the relaxation."]}, "run_times": {"relaxation_and_ground_state": ["The learned potential PET-MAD, first guess at the structure, which DFT may not use (6 atoms): 13 s on 4 vCPUs (AMD EPYC).", "r²SCAN+rVV10 single point, 7 runs (6 atoms): from 6 s (432 k-points, light settings) to 17 s (98 k-points, spin-polarised) on 4 vCPUs (Intel Xeon), summing to 84 s.", "r²SCAN+rVV10 single point, 3 runs (12 atoms, spin-polarised, light settings): from 8 s to 12 s (both of those: 216 k-points) on 16 vCPUs (Intel Xeon), summing to 30 s.", "r²SCAN+rVV10 relaxation, 3 runs (6 atoms): from 5 s to 13 s (both of those: 363 k-points, spin-polarised, 7 steps) on 16 vCPUs, summing to 25 s.", "r²SCAN+rVV10 single point with band energies (6 atoms, 432 k-points, bands at 144 k-points): 15 s on 4 vCPUs (Intel Xeon).", "Together these used 22 vCPU-minutes."]}}